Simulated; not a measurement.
{"formula": "SrFeTeO6", "space_group": "C2", "property": "band gap", "method": {"name": "HSE06, without phonons or spin–orbit coupling, but for the values that name the coupling", "program": "dft", "known_error": "In our tests on 44 magnetic insulators of 3d metals, HSE06 missed the measured gap, mostly an edge of absorption, by 0.7 eV on average, and was usually too wide."}, "notes": ["The least direct gap is taken within one spin.", "HSE06 can hold up moments and open a false gap in a compound that is really a metal, as many with one d electron or a mixed valence are.", "That is with the moments along c, and is only an estimate, since a magnet's band edges may be other states in the two methods.", "Coordinates of k are in the reciprocal axes of the conventional cell.", "The remaining notes are on the crystal's structure and ground state.", "r²SCAN+U can choose the wrong magnetic order, or give one to a crystal that really has none."], "caution": "The crystal's structure or ground state is in some doubt; see the notes after the results.", "structure": {"cell": {"a": 5.253, "b": 8.723, "c": 5.397, "beta": 91.58}, "sites": [["Sr", "2a", 0, 0, 0], ["Fe", "2b", 0, 0.6714, 0.5], ["Te", "2b", 0, 0.3326, 0.5], ["O", "4c", 0.1162, 0.507, 0.6988], ["O", "4c", 0.1811, 0.1975, 0.714], ["O", "4c", 0.1918, 0.8162, 0.6903]], "relaxed_in": "r²SCAN+U (U = 2.5 eV on Fe)", "starting_structure": "a calculated one from the Open Quantum Materials Database"}, "values": {"band_gap_eV": 1.61, "gap_type": "indirect", "valence_top_at": "Γ", "conduction_bottom_at": "zone-boundary point k = (0, 1, 0.5)", "least_direct_gap_eV": 1.71, "least_direct_gap_at": "zone-boundary point k = (0, 1, 0.5)", "band_gap_with_spin_orbit_eV": 1.61, "sizes_of_the_largest_moments_within_atomic_spheres_μB": {"Fe": 3.37, "O": 0.11}}, "ground_state": {"method": "r²SCAN+U", "program": "dft", "energy_above_hull_meV_per_atom": 17, "band_gap_eV": 0.49, "band_gap_with_spin_orbit_eV": 0.49, "magnetic_order": "ferromagnetic", "kind_of_order_is_decided_in_this_method": false}, "notes_on_the_results": {"notes": ["Both edges belong to the majority spin.", "Spin–orbit coupling doesn't change the gap in r²SCAN+U on this structure, and so is taken not to change HSE06's.", "The remaining notes are on the crystal's structure and ground state.", "The magnetic order is undecided, since the lowest states are too close to rank with confidence.", "The gap depends on the order: in r²SCAN+U and on the same k-points, another state, with opposed spins and no net moment, has a gap that is 0.08 eV wider."]}, "run_times": {"this_property": ["HSE06 single point with band energies (9 atoms, 63 k-points, bands at 6 k-points, spin-polarised): 44 s on 16 vCPUs (AMD EPYC)."]}}